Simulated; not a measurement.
{"step": "CN* → C* + N*", "face": "Rh(111)", "about": "Part of a network of reactions for the thermal atomic layer deposition of Rh on itself. The slab was cut from the crystal at rev-vdW-DF2's lattice (a = 3.811 Å), and is 6.6 Å thick, with its lowest 50% of atoms held. In rev-vdW-DF2's tests of this slab with Cl, CO and an adatom, a finer k-mesh than the energies' moved an energy of adsorption by up to 0.01 eV (0.6%), a wider cell (where the site was the same) by 0.04 eV (2.1%), and more held layers by 0.06 eV (3.0%), where the percentages are of those energies' mean size. The clean slab has no moment in rev-vdW-DF2, but r²SCAN+rVV10 has a magnetic state that is 3 meV an atom lower, which isn't used.", "method": "Plane-wave PAW DFT in our DFT code. rev-vdW-DF2 made the structures and vibrations, from starts that learned potentials proposed, and r²SCAN+rVV10, optB88-vdW and RPBE are single points on those structures. optB88-vdW is close kin to rev-vdW-DF2, so their agreement shows little, and RPBE has no dispersion, so it binds large fragments too weakly. A star marks what is adsorbed. Each fragment is alone in its cell on a clean face, where a film that grows is crowded and rough. Energies are electronic, with no zero-point energy unless they say so. The slab is Rh64, with its lowest 32 atoms held, in a cell of 1.01 nm² by 22.5 Å, with a dipole correction. Its k-mesh is 2×2 shifted for structures and 3×3 shifted for energies, which are extrapolated from a Gaussian smearing of 0.2 eV. Each energy had a search for lower electronic states. rev-vdW-DF2's also tested for a magnet, and the other methods have spin only where it found one. Wavenumbers are with the slab held still, so by the reduced mass the stretch of a bond to one of its atoms is too low, by up to about half where that atom is much the lighter. Reactants and products are each at their lowest found, and apart, from runs that aren't among those timed here. Atoms count as bonded within 1.22 times the sum of their covalent radii plus 0.1 Å, and hollows of different stacking aren't told apart.", "search": "The learned potential PET-MAD began 18 scans and 40 guesses with the bonds half made, and refined the lowest, which it also tried at 24 other places. Another learned potential climbed from 32 copies of the lowest tops. DFT tried 2 of the lowest paths, and a lower one may exist. Moves between sites and conformers are taken to be faster than the step. One calculator jumped between all these structures, which is the likely cause of any warning on its trajectory's energy.", "known_errors": ["Against 15 barriers of small molecules on Ru, Rh, Ir and NiAl, derived from measurements (three are those of functionals that match molecular beams, one of them RPBE), the mean absolute error was 0.41 eV (46% of the mean size) in rev-vdW-DF2, 0.50 (55%) in r²SCAN+rVV10, 0.35 (39%) in optB88-vdW and 0.16 (18%) in RPBE. On average rev-vdW-DF2 put the 7 from the gas 0.56 eV (77%) too low, the 5 splittings on the surface 0.29 eV (31%) too low and the 3 recombinations 0.28 eV (22%) too high. In rev-vdW-DF2, 29 differences between them of over 0.2 eV (0.87 on average) were 58% off, and 86% had the right sign. So rev-vdW-DF2 missed our pass mark (0.2 eV and 25%, with differences under 50% off and 85% right in sign). RPBE met it. Trends between faces are barely tested. No measured case had a halogen, a precursor or a large ligand, or was on Mo or a silicide.", "A random 162 steps were searched again on PET-MAD alone, about three times as hard and from another seed. In rev-vdW-DF2 its top was over 0.1 eV lower (about 14% of a typical barrier) in 24, and that much higher in 11. Only 10 of the lower ones were converged saddles that lead to the products, and those were at most 0.5 eV lower.", "As a test of the program alone, VASP made r²SCAN+rVV10 single points on the same structures for 1099 steps of smaller fragments without spin. Its barriers differed from our DFT code's by a mean 0.004 eV (0.6% of their mean size), and by at most 0.03."], "outcome": "The top is a saddle that was converged on DFT's forces, with a negative curvature along its mode. DFT relaxations from its two sides gave the structures before and after it. Those could stop at 0.05 eV/Å, so either may be a shelf and no true minimum.", "top_above_the_reactants_eV": {"rev-vdW-DF2": 1.4, "r²SCAN+rVV10": 1.47, "optB88-vdW": 1.52, "RPBE": 1.51, "range": "0.12 eV, 8% of their mean size (0.12 eV without RPBE)"}, "reaction_energy_eV": {"rev-vdW-DF2": -0.47, "r²SCAN+rVV10": -0.58, "optB88-vdW": -0.36, "RPBE": -0.3, "range": "0.28 eV, 65% of their mean size (0.22 eV without RPBE)", "signs": "agree"}, "rates": {"about": "By transition-state theory, at kT/h over the highest in free energy of the top and the two sides, with no tunnelling, diffusion or count of equivalent paths. Where two fragments meet, a constant is per site, and is to be multiplied by both coverages. The adsorbate's atoms vibrate harmonically on a rigid slab, with imaginary modes and those under 50 cm⁻¹ raised to that, which understates the entropy of what is loosely bound.", "°C": [200, 300, 400], "forward": {"rev-vdW-DF2_zero_point_change_to_the_top_eV": -0.05, "rev-vdW-DF2_prefactor_over_the_top_at_300_°C_per_s": "1.9e+12", "log10_rate_constant_per_s": {"rev-vdW-DF2": [-2.1, 0.4, 2.2], "r²SCAN+rVV10": [-2.8, -0.2, 1.7], "optB88-vdW": [-3.3, -0.6, 1.3], "RPBE": [-3.2, -0.5, 1.4], "range": [1.2, 1.0, 0.9], "range_without_RPBE": [1.2, 1.0, 0.9]}}, "backward": {"rev-vdW-DF2_zero_point_change_to_the_top_eV": -0.06, "rev-vdW-DF2_prefactor_over_the_top_at_300_°C_per_s": "1.6e+13", "log10_rate_constant_per_s": {"rev-vdW-DF2": [-6.2, -2.8, -0.4], "r²SCAN+rVV10": [-8.1, -4.3, -1.6], "optB88-vdW": [-6.2, -2.8, -0.3], "RPBE": [-5.5, -2.2, 0.2], "range": [2.6, 2.1, 1.8], "range_without_RPBE": [1.9, 1.5, 1.3]}}}, "in_rev-vdW-DF2": {"apart": {"CN*": "C to 3 Rh; N to 2 Rh", "C*": "C to 3 Rh", "N*": "N to 3 Rh"}, "along_the_path": {"before": {"eV_against_the_top_on_the_structures_mesh": -1.35, "parting_C1–N2_Å": 1.23, "bonded": "C to 3 Rh; N to 2 Rh"}, "top": {"eV_against_the_top_on_the_structures_mesh": 0.0, "parting_C1–N2_Å": 1.84, "bonded": "C to 3 Rh; N to 3 Rh"}, "after": {"eV_against_the_top_on_the_structures_mesh": -0.21, "parting_C1–N2_Å": 2.28, "bonded": "C to 3 Rh; N to 3 Rh"}}, "at_the_top": {"bonds_to_the_slab_Å": {"C1–Rh(s)": [1.87, 1.96, 1.96], "N2–Rh(s)": [1.9, 2.06, 2.06]}, "own_bonds_Å": {"C1–N2": 1.84}, "bader_charge_e": -0.86, "bader_charges_e": {"C1": -0.25, "N2": -0.61}, "work_function_eV": {"clean": 5.43, "with_it": 5.61}, "d_band_centre_of_the_bonded_atoms_when_clean_eV": -1.77, "largest_move_of_a_slab_atom_Å": 0.16, "wavenumbers_cm-1": "332i 264 356 440 498 529", "structure_Å": "C1 0.00 0.00 1.13; N2 -0.02 -1.83 1.32; Rh(s) -1.43 -0.91 0.14; Rh(s) 1.42 -0.93 0.14; Rh(s) -0.01 1.53 0.07; Rh(s) 0.00 -3.29 0.10"}}, "run_times": ["a search for a fragment's poses with the learned potential PET-MAD (66 atoms): 127 s on 16 vCPUs (AMD EPYC).", "a search for a step's saddles with the learned potential PET-MAD (66 atoms): 476 s on 16 vCPUs (AMD EPYC).", "rev-vdW-DF2 search for a saddle and its ends in our DFT code, with the learned potential PET-MAD choosing the steps (66 atoms): 453 s on 16 vCPUs (AMD EPYC).", "rev-vdW-DF2 relaxation of a slab in our DFT code (64 atoms): 27 s on 16 vCPUs (AMD EPYC).", "rev-vdW-DF2 single point on a slab in our DFT code, with a search for lower electronic states, 3 runs (64 to 66 atoms): 21 to 343 s each on 16 vCPUs (AMD EPYC).", "r²SCAN+rVV10 single point on a slab in our DFT code, with a search for lower electronic states, 2 runs (64 to 66 atoms): 103 to 142 s each on 16 vCPUs (AMD EPYC).", "optB88-vdW single point on a slab in our DFT code, with a search for lower electronic states, 2 runs (64 to 66 atoms): 43 to 55 s each on 16 vCPUs (AMD EPYC).", "RPBE single point on a slab in our DFT code, with a search for lower electronic states, 2 runs (64 to 66 atoms): 26 to 44 s each on 16 vCPUs (AMD EPYC).", "searches for saddles and their ends with a learned potential, and not DFT (66 atoms): 5 s on one shared H100.", "rev-vdW-DF2 force constants of an adsorbate by finite differences in our DFT code (66 atoms): 180 s on 16 vCPUs (AMD EPYC)."]}